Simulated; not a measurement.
{"formula": "Tl2NiPu3O12", "space_group": "P-1", "property": "magnetic ordering temperature, exchange couplings and magnons", "method": {"name": "r²SCAN+U (U = 2.4 eV on Ni and 1 eV on Pu) fit to collinear orders' energies, with a classical Monte Carlo", "program": "The DFT code and UppASD 6.0.2", "known_error": "On oxides and fluorides with a U it was mostly too low, and came within a quarter of the measured ordering temperature for 7 of 9 in our first test but only 1 of 11 in a second, where it gave 0.1 to 2 times the measured one, and it was far too high for a ferromagnetic iodide."}, "notes": ["The couplings are from the energies of collinear orders, with the relaxed crystal held. 25 runs were made, in cells of up to 36 atoms. The k-meshes have 18 to 36 points.", "The Curie–Weiss temperature is much rougher than an ordering temperature, and can have the wrong sign where couplings compete.", "With a U the couplings and magnons may still be too strong. Classical spins order too low, which can hide that in the temperature.", "An element's sites are numbered as they come in the structure.", "The remaining notes are on the crystal's structure and ground state.", "In our tests on oxides, the gap in r²SCAN with a U missed measured ones by 0.5 eV on average, and was about as often too wide as too narrow.", "With spin–orbit coupling a gap in r²SCAN+U is usually too narrow, so it needn't be nearer the real one than the gap without.", "r²SCAN+U can choose the wrong magnetic order, or give one to a crystal that really has none.", "With a U, an order of the d orbitals can distort a crystal far more than it really does."], "caution": "The crystal's structure or ground state is in some doubt; see the notes after the results.", "values": {"curie_temperature_K": null}, "structure": {"cell": {"a": 7.262, "b": 7.299, "c": 7.357, "alpha": 65.48, "beta": 64.8, "gamma": 65.01}, "sites": [["Tl", "2i", 0.3463, 0.3071, 0.4942], ["Ni", "1a", 0, 0, 0], ["Pu", "1b", 0, 0, 0.5], ["Pu", "1c", 0, 0.5, 0], ["Pu", "1d", 0.5, 0, 0], ["O", "2i", 0.0483, 0.7016, 0.6608], ["O", "2i", 0.0537, 0.6868, 0.0663], ["O", "2i", 0.063, 0.0541, 0.6928], ["O", "2i", 0.2985, 0.3496, 0.9194], ["O", "2i", 0.3152, 0.9407, 0.9384], ["O", "2i", 0.3382, 0.9329, 0.3237]], "relaxed_in": "r²SCAN+U (U = 2.4 eV on Ni and 1 eV on Pu)", "starting_structure": "a calculated one from the Alexandria database"}, "ground_state": {"method": "r²SCAN+U", "program": "dft", "energy_above_hull_meV_per_atom": 212, "magnetic_order": "ferromagnetic"}, "notes_on_the_results": {"notes": ["Because of the f moments of Pu, none of the figures below is given as a value.", "They are fitted to E = −Σ J e·e over pairs of unit vectors, so a positive J favours parallel spins. There are 7 couplings, out to 6.1 Å, which take in those of longer bonds. Of the couplings, 2 are too small to tell from none, and taken as none. The fit misses the energies by 0.68 meV per spin, where those energies span 37 meV per spin. So large a misfit could hide weak couplings that matter, so the results are rough. The spins are Ni 2.0, Pu3 2.0, Pu2 1.0 and Pu1 1.0 μB, by the orders' net moments. Spin–orbit coupling is left out, and the functional describes the f moments of Pu badly, so what follows may be far from the truth. One of the orders lies 3.0 meV per spin below the calculated order.", "The chief couplings in meV, each with the first atom's number of such neighbours: Ni–Pu3 +14.8 (2 at 3.63 Å); Ni–Pu2 +8.7 (2 at 3.65 Å); Ni–Pu1 +11.2 (2 at 3.68 Å); Pu3–Pu2 +1.8 (2 at 3.91 Å); Pu2–Pu1 −2.3 (2 at 3.96 Å).", "All of one atom's couplings add up to: Ni +69.3, Pu3 +33.2, Pu2 +16.5, Pu1 +17.7 meV.", "In the model this order is stable against every small turn, so no spiral, canting or other order lies lower.", "In a classical Monte Carlo (UppASD) it orders at 77 K, against 159 K in mean field. The Curie–Weiss temperature is +155 K for these classical spins.", "Magnons, by UppASD's linear spin-wave theory without anisotropy: their band is 106 meV wide, and the stiffness D of ħω = Dq² is 78 meV Å², the geometric mean of three principal values that run from 32 to 190. That is an exchange stiffness A of 0.61 pJ/m.", "With the same couplings, quantum spins that all had one S would have mean-field and Curie–Weiss temperatures (S + 1)/S times as large as these classical ones. But the model's moments differ in size, and if the real spins do too, no such factor holds.", "The remaining notes are on the crystal's structure and ground state.", "The crystal's relaxation began in space group R-3m with 18 atoms in the primitive cell, and didn't keep that symmetry.", "The ground state's moments on plutonium are the spins alone, without the orbital moments that spin–orbit coupling brings. The real moments on plutonium, and their order, may be quite different, or they may vanish."]}, "run_times": {"this_property": ["r²SCAN+U single point, 25 runs (spin-polarised): from 15 s (18 atoms, 36 k-points) to 2.5 min (36 atoms, 18 k-points) on 16 vCPUs, summing to 32 min.", "UppASD, classical Heisenberg Monte Carlo temperature scan with the model's ground state and spin waves (4 spins and 10 couplings per cell, supercells of some thousands of spins): 33 s on 16 vCPUs (AMD EPYC).", "Together these used 8.7 vCPU-hours."]}}